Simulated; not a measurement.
{"formula": "CoPt3", "space_group": "Pm-3m", "property": "surface energy and work function", "of": {"face": "(1 1 1)", "termination": "CoPt3, with CoPt3 at 2.23 Å beneath it as cut"}, "method": {"name": "r²SCAN on a slab", "program": "dft", "known_error": "In our r²SCAN tests on four faces of Fe and Ni, work functions were 0.25 to 1.0 eV too low, and Fe's mean surface energy matched measurement; other magnets' are untested."}, "notes": ["The slab was started in the crystal's magnetic order, and no other was tried at the face.", "The surface stress is rough: in our test on one face of a metal, it went from 0.8 to 1.9 N/m with the mesh and the thickness.", "The moments are sizes, for each element's outermost atoms, however deep those lie. Each is within a sphere whose radius is about 0.4 of its atom's shortest bond, so a change in that bond at the face changes the value by that alone.", "The cut breaks 23.1 Co–Pt (2.74 Å) and 23.1 Pt–Pt (2.74 Å) bonds per nm², for the two new faces together.", "The slab is bare and stoichiometric. A learned potential (PET-OMat) chose its cut and starting positions, from which r²SCAN relaxed it. A reconstruction may have been missed, and no other thickness was tried.", "The values leave out spin–orbit coupling.", "The remaining notes are on the crystal's structure and ground state.", "r²SCAN can give a metal moments that are too large, or that the real one lacks, and can choose the wrong order."], "caution": "The crystal's structure or ground state is in some doubt; see the notes after the results.", "structure": {"cell": {"a": 3.871}, "sites": [["Co", "1a", 0, 0, 0], ["Pt", "3c", 0, 0.5, 0.5]], "relaxed_in": "r²SCAN", "starting_structure": "a measured one from the Crystallography Open Database", "slab": {"atoms": 20, "thickness_A": 11.2, "surface_cell": {"a": 5.47, "b": 5.47, "gamma": 60.0}}}, "values": {"surface_energy_J_per_m2": 1.73, "work_function_eV": 5.3, "tensile_surface_stress_averaged_over_directions_N_per_m": 3.5, "outer_atoms_move_out_from_slab_middle_A": {"Co": -0.08, "Pt": -0.01}, "moment_within_spheres_of_topmost_atoms_μB": {"Co": 2.3, "Pt": 0.25}, "their_moment_within_spheres_in_the_crystal_μB": {"Co": 2.3, "Pt": 0.31}}, "ground_state": {"method": "r²SCAN", "program": "dft", "energy_above_hull_meV_per_atom": 0, "magnetic_order": "ferromagnetic"}, "notes_on_the_results": {"notes": ["The remaining notes are on the crystal's structure and ground state.", "Learned potentials relaxed some other structures of this formula and put them higher, and DFT didn't calculate them, so one may still be lower."]}, "run_times": {"this_property": ["The learned potential PET-OMat, screening and relaxations of candidate slabs, 3 runs (at most 96 atoms): from 24 s (1 face) to 88 s (8 faces) on 16 vCPUs (Intel Xeon), summing to 2.3 min.", "r²SCAN relaxation in a fixed cell, 4 runs (spin-polarised, cell with vacuum): from 1.7 min (20 atoms, 49 k-points, 4 steps) to 7.0 min (32 atoms, 35 k-points, 4 steps) on 16 vCPUs, summing to 17 min.", "r²SCAN single point, 4 runs (spin-polarised): from 1.9 min (8 atoms, 1,680 k-points) to 11 min (20 atoms, 100 k-points, cell with vacuum) on 16 vCPUs, summing to 23 min.", "r²SCAN single point, 3 runs (4 atoms, spin-polarised): from 46 s (3,332 k-points) to 2.0 min (3,360 k-points) on 4 vCPUs (AMD EPYC), summing to 4.5 min.", "r²SCAN single point (16 atoms, 140 k-points, spin-polarised, cell with vacuum): 8.9 min on 32 vCPUs (AMD EPYC).", "Together these used 16 vCPU-hours.", "These runs were for 4 cuts of its faces together."]}}